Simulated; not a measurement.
{"formula": "TaNi4Pt", "space_group": "F-43m", "property": "relaxed structure and formation energy", "method": {"name": "r²SCAN", "program": "dft", "known_error": "On magnetic metals in our tests, it missed measured formation enthalpies by 0.08 eV per atom and volumes by 2% on average. Its competing phases and elements may have used any of our builds. Put on one zero, their energies agreed within 0.13 meV per atom in nine of ten, but about one magnetic run in fifty ended in another state."}, "notes": ["A learned potential took the relaxation's first steps, and DFT finished it. No distortion of lower symmetry was looked for, except any that an order of spins or orbitals brings, so the crystal may be unstable against one.", "The values with spin–orbit coupling rest on a further run, with no atom moved and the spins started along c. All the others leave it out.", "The hull is built from a list of measured and predicted phases of these elements, in the same method. Most of those were relaxed by a learned potential and then loosely by DFT, which in a few left the potential's cell as it was.", "In our tests the cohesive energies of 22 transition metals missed by 0.4 eV per atom on average, and a compound carries its elements' errors in proportion.", "The states at the Fermi level are averaged over about 0.1 eV.", "The formation energy is relative to bcc Ta, ferromagnetic fcc Ni and fcc Pt.", "Our list of phases has no other structure of this formula, so none was compared."], "caution": "Some of these results are doubtful; see the notes after them.", "values": {"formation_energy_eV_per_atom": -0.389, "energy_above_hull_meV_per_atom": 0, "cohesive_energy_eV_per_atom": 5.76, "band_gap_eV": 0.0, "states_at_fermi_level_per_eV_per_atom": 0.54, "unenhanced_sommerfeld_coefficient_mJ_per_K2_per_mol_of_atoms": 1.27, "density_g_per_cm3": 13.98, "volume_Å3_per_atom": 12.09, "magnetic_order": "ferromagnetic", "kind_of_order_is_decided_in_this_method": false, "net_moment_μB_per_formula_unit": 0.85, "formation_energy_with_spin_orbit_eV_per_atom": -0.385, "band_gap_with_spin_orbit_eV": 0.0, "states_at_fermi_level_with_spin_orbit_per_eV_per_atom": 0.59, "dimensions_of_bonding": 3, "is_polar": false, "nearest_neighbours_Å": {"Ni–Ni": 2.34, "Ni–Pt": 2.74, "Ta–Ni": 2.75}, "neighbours": {"Ta": "12 Ni at 2.75 Å and 4 Pt at 2.87 Å", "Ni": "6 Ni at 2.34 Å, 3 Pt at 2.74 Å and 3 Ta at 2.75 Å [icosahedron]", "Pt": "12 Ni at 2.74 Å and 4 Ta at 2.87 Å"}, "lowest_mixture_of_other_formulas": [{"formula": "TaNi2Pt", "space_group": "Pmn2_1", "share_of_atoms": 0.667, "formation_energy_eV_per_atom": -0.537, "structure_is_from": "our own calculations"}, {"formula": "Ni", "share_of_atoms": 0.333}], "energy_above_that_mixture_meV_per_atom": -31}, "structure": {"cell": {"a": 6.621}, "sites": [["Ta", "4a", 0, 0, 0], ["Ni", "16e", 0.6248, 0.6248, 0.6248], ["Pt", "4c", 0.25, 0.25, 0.25]], "relaxed_in": "r²SCAN", "before_relaxation": {"source": "a calculated one from the Alexandria database", "space_group": "F-43m", "cell": {"a": 6.688}, "sites": [["Ta", "4a", 0, 0, 0], ["Ni", "16e", 0.6249, 0.6249, 0.6249], ["Pt", "4c", 0.25, 0.25, 0.25]]}}, "notes_on_the_results": {"notes": ["The relaxed crystal is itself among the listed phases, one from Alexandria.", "The magnetic order is undecided, since the lowest states are too close to rank with confidence. DFT often gives a metal weak moments that the real one lacks, so this one's may not be real."]}, "run_times": {"relaxation_and_ground_state": ["The learned potential PET-OMat, first guess at the structure, which DFT may not use (6 atoms): 12 s on 4 vCPUs (Intel Xeon).", "r²SCAN single point, 10 runs: from 9 s (6 atoms, 5×5×5 k-mesh, spin-polarised) to 3.2 min (12 atoms, 432 k-points, spin-polarised, light settings) on 4 vCPUs (AMD EPYC), summing to 7.3 min.", "r²SCAN single point, 3 runs (12 atoms, spin-polarised): from 18 s (432 k-points, light settings) to 30 s (864 k-points) on 16 vCPUs (AMD EPYC), summing to 74 s.", "r²SCAN relaxation (6 atoms, 8×8×8 k-mesh, spin-polarised, 5 steps): 17 s on 4 vCPUs (AMD EPYC).", "r²SCAN relaxation (12 atoms, 864 k-points, spin-polarised, 5 steps): 58 s on 16 vCPUs (AMD EPYC).", "r²SCAN single point with band energies (6 atoms, 12×12×12 k-mesh, bands at 108 k-points, spin-polarised): 29 s on 4 vCPUs (AMD EPYC).", "r²SCAN single point with density of states (6 atoms, 6×6×6 k-mesh, 12×12×12 k-mesh for the density of states, spin-polarised): 15 s on 4 vCPUs (AMD EPYC).", "r²SCAN+SOC single point with density of states (6 atoms, 6×6×6 k-mesh, 12×12×12 k-mesh for the density of states): 27 s on 16 vCPUs (AMD EPYC).", "Together these used 76 vCPU-minutes."]}}